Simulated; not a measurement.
{"formula": "BaSeF6", "space_group": "R-3m", "property": "effective masses", "method": {"name": "r²SCAN without spin–orbit coupling or phonons, as the bare bands' conductivity masses, averaged over each edge's carriers at 300 K", "program": "The DFT code and BoltzTraP2 26.3.1", "known_error": "In our tests against HSE06 with spin–orbit coupling, r²SCAN's mean masses were 8% off for the electrons of 12 semiconductors and 13% off for the holes of nine, which were mostly too light."}, "notes": ["A carrier's mass is the harmonic mean over directions.", "The distance to the next band is the least at one k-point, among the states within 0.1 eV of the edge.", "Coordinates of k are in the reciprocal axes of the conventional cell.", "The remaining notes are on the crystal's structure and ground state.", "The gap of a halide in r²SCAN is typically 25 to 35% too narrow, by our tests."], "structure": {"cell": {"a": 7.506, "c": 7.316}, "sites": [["Ba", "3a", 0, 0, 0], ["Se", "3b", 0, 0, 0.5], ["F", "18h", 0.1176, 0.8824, 0.6639]], "relaxed_in": "r²SCAN", "starting_structure": "a calculated one from the Alexandria database"}, "values": {"electron_mass_mₑ": 1.8, "electron_masses_by_direction_mₑ": {"in the ab plane": 2.4, "along c": 1.2}, "electron_density_of_states_mass_mₑ": 4.4, "effective_density_of_conduction_states_at_300_K_per_cm3": 2.3e+20, "conduction_bottom_at": "zone-boundary point k = (0.5, 0, 0.5)", "distance_to_the_next_conduction_band_eV": 0.07, "hole_mass_mₑ": 2.3, "hole_masses_by_direction_mₑ": {"in the ab plane": 3.6, "along c": 1.3}, "hole_density_of_states_mass_mₑ": 4.2, "effective_density_of_valence_states_at_300_K_per_cm3": 2.2e+20, "valence_top_at": "near k = (0, 0, 0.8)", "distance_to_the_next_valence_band_eV": 1.99}, "ground_state": {"method": "r²SCAN", "program": "dft", "energy_above_hull_meV_per_atom": 44, "magnetic_order": "none"}, "run_times": {"this_property": ["r²SCAN single point with band energies (8 atoms, 100 k-points, bands at 72 k-points): 12 s on 4 vCPUs (AMD EPYC).", "r²SCAN single point with band energies, 4 runs (8 atoms, 100 k-points): from 8 s to 11 s (both of those: bands at 320 k-points) on 16 vCPUs (AMD EPYC), summing to 38 s.", "BoltzTraP2, band interpolation and Boltzmann transport (8 atoms, 3 bands, 589 irreducible k-points): 7 s on 4 vCPUs (AMD EPYC).", "Together these used 11 vCPU-minutes."]}}